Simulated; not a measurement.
{"formula": "BiTeI", "space_group": "P3m1", "property": "lattice thermal conductivity", "of": {"temperature_K": 300}, "method": {"name": "the phonons' Boltzmann equation with three-phonon, four-phonon and isotope scattering, and wave-like tunnelling between branches, on forces from r²SCAN+rVV10", "program": "The DFT code, phono3py 4.13 and FourPhonon 1.3, with our own scripts for the force constants", "known_error": "In our test of r²SCAN+rVV10 near 300 K on 14 crystals of layers or chains, and none of molecules, it was typically a factor of 1.4 from the measured value, and mostly too high."}, "notes": ["The crystal is taken as perfectly ordered, and any mixing of its elements on one kind of site, as in a solid solution, would usually lower the conductivity, and greatly if their masses differ widely.", "The conductivity is a mean over directions, for the perfect lattice as it is at 0 K, whether or not that survives to this temperature.", "The force constants were fitted to the forces in 128 randomly displaced supercells, with Born charges found by perturbation theory with r²SCAN.", "Across weak bonds the value is the least sure: in three layered crystals, other random supercells moved it by 11 to 24%, and the ratio of the best direction to the worst by up to 37%.", "The strongest bonds set the cubic forces' share, which says little of a loosely held atom.", "The carriers' medians are weighted by the heat that each mode carries, and that of the free path needn't be the product of the other two. These medians follow whichever modes still carry the heat, so more scattering can raise them.", "The carriers' speed along a direction is only its part that way, and the figures that name no direction are of the mean.", "Branches are counted from the lowest at each wavevector.", "The phonons' mesh has 5,733 wavevectors, and a listed mode's share of the heat is that of all its equivalent wavevectors together. The modes nearest Γ also stand for the longer waves that the mesh misses, so their shares, and those of the lowest frequencies, depend on the mesh.", "Tunnelling between branches is in the conductivity, and is left out of the shares of the heat and of the medians.", "The grains' walls are taken to scatter every phonon. The values by axis within one grain include tunnelling.", "Wavevectors q are in the reciprocal axes of the conventional cell.", "The vibrations are calculated without spin–orbit coupling, which can shift them with such heavy atoms.", "The remaining notes are on the crystal's structure and ground state.", "The ground state's two gaps alone don't show whether spin–orbit coupling has inverted the bands.", "Without spin–orbit coupling, the gap in r²SCAN+rVV10 of a compound of Pb, Bi or Po can be far wider than the real one, as it is in PbTe and Bi₂Te₃.", "With spin–orbit coupling a gap in r²SCAN+rVV10 is usually too narrow, unless the bands are inverted, so it needn't be nearer the real one than the gap without."], "caution": "Some of these results are doubtful; see the notes after them.", "structure": {"cell": {"a": 4.357, "c": 7.012}, "sites": [["Bi", "1a", 0, 0, 0], ["Te", "1b", "1/3", "2/3", 0.2426], ["I", "1c", "2/3", "1/3", 0.7005]], "relaxed_in": "r²SCAN+rVV10", "starting_structure": "a calculated one from the Materials Project"}, "values": {"conductivity_W_per_m_K": 2.3, "conductivity_by_axis_W_per_m_K": {"a": 3.1, "b": 3.1, "c": 0.76}, "isotopically_pure_conductivity_W_per_m_K": 2.3, "conductivity_in_100_nm_grains_W_per_m_K": 1.7, "conductivity_by_axis_within_one_100_nm_grain_W_per_m_K": {"a": 2.2, "b": 2.2, "c": 0.47}, "frequency_below_which_heat_is_carried_in_100_nm_grains_cm-1": {"50%": 36, "90%": 111}, "percent_of_heat_by_the_lowest_three_branches_in_100_nm_grains": 86, "lattice_thermal_diffusivity_mm2_per_s": 2.2, "isochoric_heat_capacity_MJ_per_m3_K": 1.06, "heat_carriers": {"median_free_path_nm": 22, "median_speed_km_per_s": 1.2, "median_lifetime_ps": 16, "percent_of_heat_capacity_that_carries_half_the_heat": 4.2}, "heat_carriers_along_the_best_direction": {"median_speed_km_per_s": 0.99, "median_lifetime_ps": 16, "percent_of_heat_capacity_that_carries_half_the_heat": 2.9}, "heat_carriers_along_the_worst_direction": {"median_speed_km_per_s": 0.8, "median_lifetime_ps": 37, "percent_of_heat_capacity_that_carries_half_the_heat": 0.42}, "frequency_below_which_heat_is_carried_cm-1": {"50%": 31, "90%": 68}, "percent_of_heat_by_frequency_cm-1": {"0 to 20": 28, "20 to 40": 39, "40 to 60": 22, "60 to 80": 2, "80 to 100": 0, "100 to 120": 3, "120 to 140": 5}, "percent_of_heat_by_branch": {"1": 21, "2": 34, "3": 35, "4": 1, "5": 1, "6": 0, "7 to 9": 8}, "modes_that_carry_the_most_heat": [{"branch": 3, "at": "q = (1/21, 0, 0)", "equivalent_wavevectors": 6, "frequency_cm-1": 12, "speed_km_per_s": 2.7, "lifetime_ps": 140, "percent_of_heat": 3.3}, {"branch": 3, "at": "q = (1/21, 0, 1/13)", "equivalent_wavevectors": 6, "frequency_cm-1": 12, "speed_km_per_s": 2.2, "lifetime_ps": 140, "percent_of_heat": 2.0}, {"branch": 2, "at": "q = (1/21, 0, 0)", "equivalent_wavevectors": 6, "frequency_cm-1": 7, "speed_km_per_s": 1.6, "lifetime_ps": 190, "percent_of_heat": 1.6}, {"branch": 1, "at": "q = (0, 1/21, 1/13)", "equivalent_wavevectors": 6, "frequency_cm-1": 6, "speed_km_per_s": 1.3, "lifetime_ps": 280, "percent_of_heat": 1.2}, {"branch": 3, "at": "q = (1/21, 1/21, 1/13)", "equivalent_wavevectors": 12, "frequency_cm-1": 20, "speed_km_per_s": 2.4, "lifetime_ps": 43, "percent_of_heat": 1.1}, {"branch": 3, "at": "q = (0, 0, 1/13)", "equivalent_wavevectors": 2, "frequency_cm-1": 7, "speed_km_per_s": 2.0, "lifetime_ps": 270, "percent_of_heat": 1.1}, {"branch": 2, "at": "q = (0, 1/21, 1/13)", "equivalent_wavevectors": 6, "frequency_cm-1": 7, "speed_km_per_s": 1.3, "lifetime_ps": 210, "percent_of_heat": 1.0}, {"branch": 3, "at": "q = (1/21, 1/21, 0)", "equivalent_wavevectors": 6, "frequency_cm-1": 20, "speed_km_per_s": 2.5, "lifetime_ps": 63, "percent_of_heat": 1.0}], "heat_capacity_weighted_anharmonic_linewidth_percent_of_frequency": 1.6, "cubic_forces_at_classical_thermal_displacements_percent_of_harmonic": 20, "four_phonon_percent_of_heat_carrying_phonons_scattering": 11, "tunnelling_percent_of_conductivity": 1}, "measured": ["Measured: thermal conductivity 1 W/(m K) (polycrystal, 300 K, less the electrons' part, laser flash with Dulong-Petit heat capacity).", "Measured: thermal conductivity 0.86 W/(m K) (in the basal plane, 295 K, less the electrons' part)."], "ground_state": {"method": "r²SCAN+rVV10", "program": "dft", "energy_above_hull_meV_per_atom": 0, "magnetic_order": "none"}, "notes_on_the_results": {"notes": ["The conductivity would be 14% higher without four-phonon scattering, and 6% lower in the relaxation-time approximation.", "Our own correction for the longest sound waves, which phono3py's mesh samples poorly, gives 6% of the conductivity.", "By the fitted force constants, the lowest optical mode at Γ is 61 cm⁻¹, moving the atoms mostly perpendicular to c, with 66% of its kinetic energy on I and 34% on Bi; and the lowest mode of the waves that double the cell, at A, is 16 cm⁻¹, moving the atoms mostly perpendicular to c, with 55% of its kinetic energy on Bi, 26% on Te and 19% on I. Under 40 cm⁻¹ the fit can be off by tens of cm⁻¹, and can hide a weak instability. A mode can be low because its atoms are heavy, so these shares needn't show which atom is held most loosely.", "A separate calculation of its harmonic spectrum, by frozen waves, found no imaginary mode at its own wavevectors."]}, "run_times": {"this_property": ["Drawing of randomly displaced supercells: 1 s on 4 vCPUs (AMD EPYC).", "r²SCAN+rVV10 single point, 66 runs: from 7 s (30 atoms, 2×2×2 k-mesh) to 26 s (30 atoms, 18 k-points) on 16 vCPUs (AMD EPYC), summing to 15 min.", "r²SCAN+rVV10 single point, 66 runs: from 13 s (18 atoms, 2×2×2 k-mesh) to 37 s (24 atoms, 2×2×2 k-mesh) on 4 vCPUs (AMD EPYC), summing to 24 min.", "r²SCAN DFPT permittivity and Born charges with their ground state (3 atoms, 144 k-points, 486-point k-mesh for the density and further k-points of its own for the field's response): 49 s on 4 vCPUs (AMD EPYC).", "phono3py and FourPhonon, phonon Boltzmann transport with three-phonon scattering and randomly sampled four-phonon processes, after a fit of force constants to given forces (3 atoms, 5,733 three-phonon q-points): 5.6 min on 16 vCPUs (Intel Xeon).", "Together these used 7.1 vCPU-hours."]}}